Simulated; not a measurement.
{"formula": "NiV(BO3)2", "space_group": "P-1", "property": "lattice thermal conductivity", "of": {"temperature_K": 600}, "method": {"name": "the phonons' Boltzmann equation with three-phonon, four-phonon and isotope scattering but none by spins, and wave-like tunnelling between branches, on forces from r²SCAN+U", "program": "The DFT code, phono3py 4.13 and FourPhonon 1.3, with our own scripts for the force constants", "known_error": "In our test of r²SCAN near 300 K on 44 crystals that are bonded in three dimensions, it lay typically 13% above single crystals' measured values and 50% above polycrystals', and one in ten was off by a factor of 2. None of those was a metal or a magnet, or held hydrogen."}, "notes": ["The crystal is taken as perfectly ordered, and any mixing of its elements on one kind of site, as in a solid solution, would usually lower the conductivity, and greatly if their masses differ widely.", "The conductivity is a mean over directions, for the perfect lattice as it is at 0 K, whether or not that survives to this temperature.", "The force constants were fitted to the forces in 70 randomly displaced supercells, with Born charges found by perturbation theory with PBEsol+U, on the crystal as relaxed in that, with a U of 6.2 eV on Ni and 2.4 eV on V.", "The forces are those of the antiferromagnetic state that was calculated, at 0 K. Heat that the spins carry is left out, and so is their scattering of phonons. That scattering would lower the lattice's part, above all where the spins are disordered. In our test at 300 K, MnF₂, MnO and MnTe, and NiO and Fe₂O₃ with a U, came out at 0.7 to 1.4 times their measured conductivities, but Cr₂O₃ at 3.4 times.", "The strongest bonds set the cubic forces' share, which says little of a loosely held atom.", "The carriers' medians are weighted by the heat that each mode carries, and that of the free path needn't be the product of the other two. These medians follow whichever modes still carry the heat, so more scattering can raise them.", "Branches are counted from the lowest at each wavevector.", "The phonons' mesh has 1,089 wavevectors, and a listed mode's share of the heat is that of all its equivalent wavevectors together. The modes nearest Γ also stand for the longer waves that the mesh misses, so their shares, and those of the lowest frequencies, depend on the mesh.", "Tunnelling between branches is in the conductivity, and is left out of the shares of the heat and of the medians.", "An element's sites are numbered in the order in which the structure lists them.", "The heat capacity and the diffusivity too are the vibrations' alone.", "Wavevectors q are in the reciprocal axes of the conventional cell.", "The remaining notes are on the crystal's structure and ground state.", "The crystal's structure is within 0.1 Å of space group R-3.", "In our tests on oxides, the gap in r²SCAN with a U missed measured ones by 0.5 eV on average, and was about as often too wide as too narrow.", "r²SCAN+U can choose the wrong magnetic order, or give one to a crystal that really has none.", "With a U, an order of the d orbitals can distort a crystal far more than it really does."], "caution": "Some of these results are doubtful; see the notes after them.", "structure": {"cell": {"a": 4.584, "b": 4.596, "c": 5.466, "alpha": 90.48, "beta": 114.58, "gamma": 119.59}, "sites": [["Ni", "1a", 0, 0, 0], ["V", "1g", 0, 0.5, 0.5], ["B", "2i", 0.4928, 0.2448, 0.7405], ["O", "2i", 0.1996, 0.466, 0.2607], ["O", "2i", 0.203, 0.2643, 0.7402], ["O", "2i", 0.4806, 0.9405, 0.742]], "relaxed_in": "r²SCAN+U (U = 2.4 eV on Ni and 1 eV on V)", "starting_structure": "a calculated one from the Open Quantum Materials Database"}, "values": {"conductivity_W_per_m_K": 6.7, "conductivity_by_axis_W_per_m_K": {"a": 7.2, "b": 7.2, "c": 6.0}, "principal_conductivities_W_per_m_K": [5.6, 7.2, 7.2], "isotopically_pure_conductivity_W_per_m_K": 6.8, "conductivity_in_100_nm_grains_W_per_m_K": 5.6, "conductivity_by_axis_within_one_100_nm_grain_W_per_m_K": {"a": 6.1, "b": 6.2, "c": 4.8}, "frequency_below_which_heat_is_carried_in_100_nm_grains_cm-1": {"50%": 140, "90%": 337}, "percent_of_heat_by_the_lowest_three_branches_in_100_nm_grains": 71, "lattice_thermal_diffusivity_mm2_per_s": 1.7, "isochoric_heat_capacity_MJ_per_m3_K": 3.99, "heat_carriers": {"median_free_path_nm": 11, "median_speed_km_per_s": 4.3, "median_lifetime_ps": 2.3, "percent_of_heat_capacity_that_carries_half_the_heat": 1.6}, "frequency_below_which_heat_is_carried_cm-1": {"50%": 127, "90%": 307}, "percent_of_heat_by_frequency_cm-1": {"0 to 50": 11, "50 to 100": 25, "100 to 150": 27, "150 to 200": 14, "200 to 250": 8, "250 to 300": 4, "300 to 350": 3, "350 to 400": 2, "400 to 450": 2, "over 450": 4}, "percent_of_heat_by_branch": {"1": 29, "2": 24, "3": 22, "4": 5, "5": 3, "6": 2, "7 to 30": 14}, "modes_that_carry_the_most_heat": [{"branch": 3, "at": "q = (0, 0, 1/9)", "equivalent_wavevectors": 2, "frequency_cm-1": 57, "speed_km_per_s": 7.3, "lifetime_ps": 23, "percent_of_heat": 3.1}, {"branch": 1, "at": "q = (1/11, 0, −1/9)", "equivalent_wavevectors": 2, "frequency_cm-1": 35, "speed_km_per_s": 4.3, "lifetime_ps": 30, "percent_of_heat": 1.5}, {"branch": 2, "at": "q = (1/11, 0, −1/9)", "equivalent_wavevectors": 2, "frequency_cm-1": 39, "speed_km_per_s": 5.1, "lifetime_ps": 19, "percent_of_heat": 1.2}, {"branch": 1, "at": "q = (0, 1/11, 0)", "equivalent_wavevectors": 2, "frequency_cm-1": 33, "speed_km_per_s": 4.4, "lifetime_ps": 24, "percent_of_heat": 1.2}, {"branch": 3, "at": "q = (1/11, −1/11, 0)", "equivalent_wavevectors": 2, "frequency_cm-1": 76, "speed_km_per_s": 9.4, "lifetime_ps": 5.0, "percent_of_heat": 1.1}, {"branch": 3, "at": "q = (1/11, 0, 0)", "equivalent_wavevectors": 2, "frequency_cm-1": 73, "speed_km_per_s": 8.7, "lifetime_ps": 5.7, "percent_of_heat": 1.1}, {"branch": 3, "at": "q = (0, 1/11, 0)", "equivalent_wavevectors": 2, "frequency_cm-1": 76, "speed_km_per_s": 9.3, "lifetime_ps": 4.7, "percent_of_heat": 1.0}, {"branch": 3, "at": "q = (0, 1/11, −1/9)", "equivalent_wavevectors": 2, "frequency_cm-1": 77, "speed_km_per_s": 8.4, "lifetime_ps": 5.7, "percent_of_heat": 1.0}], "heat_capacity_weighted_anharmonic_linewidth_percent_of_frequency": 2.4, "cubic_forces_at_classical_thermal_displacements_percent_of_harmonic": 18, "four_phonon_percent_of_heat_carrying_phonons_scattering": 8, "tunnelling_percent_of_conductivity": 9}, "ground_state": {"method": "r²SCAN+U", "program": "dft", "energy_above_hull_meV_per_atom": 14, "magnetic_order": "antiferromagnetic"}, "notes_on_the_results": {"notes": ["Those differ slightly, which adds to the error of any difference between the runs, and can by itself fail a check.", "The direction of the lowest principal value lies 3° from the normal to a and b.", "The conductivity would be 8% higher without four-phonon scattering, and 1% higher in the relaxation-time approximation.", "Our own correction for the longest sound waves, which phono3py's mesh samples poorly, gives 9% of the conductivity.", "The grains' walls are taken to scatter every phonon. The conductivity in grains includes 0.62 W/(m K) of tunnelling, which was calculated again with the walls' scattering added to the modes' widths. The values by axis within one grain include tunnelling.", "Tunnelling isn't calculated again for the mean values without four-phonon scattering and with one isotope of each element, but is held at 0.62 W/(m K).", "By the fitted force constants, the lowest optical mode at Γ is 234 cm⁻¹, with 67% of its kinetic energy on Ni and 25% on O (12% on O3); and the lowest mode of the waves that double the cell, at q = (0, 0, 1/2), is 130 cm⁻¹, moving the atoms mostly along b, with 48% of its kinetic energy on O (17% on O3 and 16% on O2), 41% on V and 11% on B. A mode can be low because its atoms are heavy, so these shares needn't show which atom is held most loosely.", "A separate calculation of its harmonic spectrum, by frozen waves, found no imaginary mode at its own wavevectors.", "The remaining notes are on the crystal's structure and ground state.", "The crystal's relaxation began in space group R-3 with 10 atoms in the primitive cell, and didn't keep that symmetry."]}, "run_times": {"this_property": ["Drawing of randomly displaced supercells: 3 s on 4 vCPUs (AMD EPYC).", "r²SCAN+U single point, 72 runs (spin-polarised): from 17 s (60 atoms, 12 k-points) to 16 min (100 atoms, 3×3×3 k-mesh) on 16 vCPUs, summing to 3.8 h.", "r²SCAN+U single point, with its SCF unconverged, 2 runs (spin-polarised): 17 min (80 atoms, 16 k-points) and 19 min (100 atoms, 8 k-points) on 16 vCPUs (Intel Xeon).", "r²SCAN+U single point, 2 runs (spin-polarised): 25 min (80 atoms, 16 k-points) and 26 min (100 atoms, 8 k-points) on 32 vCPUs (Intel Xeon).", "PBEsol+U single point, 4 runs (20 atoms, spin-polarised): from 13 s (32 k-points, light settings) to 29 s (60 k-points) on 4 vCPUs (Intel Xeon), summing to 85 s.", "PBEsol+U single point (20 atoms, 224 k-points, spin-polarised): 20 s on 16 vCPUs (Intel Xeon).", "PBEsol+U search for the lowest filling of the orbitals, 2 runs (20 atoms, 18 k-points, spin-polarised, light settings): 13 to 93 s each on 4 vCPUs (Intel Xeon).", "PBEsol+U relaxation (20 atoms, 60 k-points, spin-polarised, 6 steps): 14 s on 16 vCPUs (Intel Xeon).", "PBEsol+U single point with band energies, 2 runs (20 atoms, 224 k-points, spin-polarised): 26 s (bands at 44 k-points) and 50 s (bands at 195 k-points) on 16 vCPUs (Intel Xeon).", "PBEsol+U DFPT permittivity and Born charges with their ground state (20 atoms, 144 k-points, further k-points of its own for the field's response, spin-polarised): 3.3 min on 16 vCPUs (Intel Xeon).", "phono3py and FourPhonon, phonon Boltzmann transport with three-phonon scattering and randomly sampled four-phonon processes, after a fit of force constants to given forces (10 atoms, 1,089 three-phonon q-points): 13 min on 16 vCPUs (Intel Xeon).", "Together these used 102 vCPU-hours."]}}